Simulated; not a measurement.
{"material": "Zr(0001) on TiSi(001) (FeB structure)", "family": "metal films on ceramics with which they would react", "design": {"metal": "Zr(0001)", "substrate": "TiSi(001)"}, "interface": "Zr(0001) on TiSi(001) (FeB structure)", "metal_structure": "hcp", "model": "A clean film on a clean face, at 0 K. It is strained to a common cell with at least six of its atoms to a layer, and never to a smaller one or a multiple of that, even where the two lattices match, so it usually meets the face at many different sites. The work of adhesion is the work to part them, or twice the metal's surface energy if that is less. The contact angle follows from it by the Young–Dupré equation.", "method": "r²SCAN+rVV10 with PAW at 450 eV, in the DFT code. The learned potential PET-MAD searched for the face's reconstruction and the film's placing, and DFT relaxed the lowest that it found, with the ceramic's lower half held and the film's outer layers rigid. There is no dipole correction. Each material's crystal and surface energy, and an insulator's band edges, were calculated once beforehand, and aren't among this design's timed runs.", "check_against_measurements": {"summary": "This method failed its check. On 45 pairs that would react, changes in the work of adhesion were 1.3 J/m² from those of liquid drops, mostly read at second hand, where 0.45 was allowed and predicting none gives 0.94. Under half of the large changes had the right sign. The drops' works were divided by 0.78, for temperature. A real drop lies on the products of its reaction, while this film lies on the unreacted crystal. The angle was not scored, and the height and any barrier are unchecked.", "properties": {}}, "work_of_adhesion_J_per_m2": 3.44, "work_to_part_J_per_m2": 3.44, "work_to_part_before_sides_relax_J_per_m2": 3.99, "work_to_part_by_PET_MAD_J_per_m2": 3.11, "given_back_as_sides_relax_J_per_m2": {"film": 0.35, "ceramic": 0.2}, "contact_angle_degrees": 40, "metal_surface_energy_J_per_m2": 1.95, "ceramic_surface_energy_mean_of_both_faces_J_per_m2": 2.23, "first_layer_above_highest_ceramic_atom_angstrom": 1.81, "first_layer_to_nearest_ceramic_atom": {"Zr–Ti": {"least_angstrom": 2.66, "mean_angstrom": 3.03, "film_atoms": 8, "film_atoms_near_the_least": 4, "near_means_within_angstrom": 0.35}, "Zr–Si": {"least_angstrom": 2.59, "mean_angstrom": 2.83, "film_atoms": 8, "film_atoms_near_the_least": 5, "near_means_within_angstrom": 0.35}}, "in_the_top_angstrom_of_a_cell_of_the_bare_face": "2 Si and 1 Ti", "area_angstrom2": 70.6, "film_principal_strains": [0.0036, -0.0285], "angle_as_laid_between_film_shortest_in_plane_bond_and_face_shortest_repeat_degrees": 30.8, "k_mesh": [4, 3, 1], "crystals": ["TiSi is indexed in Pnma, with a = 6.490 Å, b = 3.627 Å, c = 4.982 Å, as DFT relaxed it. It started from the Materials Project's entry mp-7092, which PET-MAD relaxed first."], "structure_relaxed_by_PET_MAD": {"cell_angstrom": [[-6.49, 0.0, 0.0], [0.0, -10.882, 0.0], [0.0, 0.0, 29.52]], "elements": ["Ti", "Ti", "Ti", "Si", "Si", "Si", "Si", "Si", "Si", "Ti", "Ti", "Ti", "Ti", "Ti", "Ti", "Si", "Si", "Si", "Si", "Si", "Si", "Ti", "Ti", "Ti", "Ti", "Ti", "Ti", "Si", "Si", "Si", "Si", "Si", "Si", "Ti", "Ti", "Ti", "Ti", "Ti", "Ti", "Si", "Si", "Si", "Si", "Si", "Si", "Ti", "Ti", "Ti", "Zr", "Zr", "Zr", "Zr", "Zr", "Zr", "Zr", "Zr", "Zr", "Zr", "Zr", "Zr", "Zr", "Zr", "Zr", "Zr", "Zr", "Zr", "Zr", "Zr", "Zr", "Zr", "Zr", "Zr", "Zr", "Zr", "Zr", "Zr", "Zr", "Zr", "Zr", "Zr"], "positions_angstrom": [[-5.133, -6.347, 5.613], [-5.133, -2.719, 5.613], [-5.133, -9.974, 5.613], [-3.449, -4.533, 5.5], [-3.449, -0.906, 5.5], [-3.449, -8.161, 5.5], [-0.272, -4.533, 6.439], [-0.272, -0.906, 6.439], [-0.272, -8.161, 6.439], [-2.139, -6.347, 6.701], [-2.139, -2.72, 6.701], [-2.139, -9.974, 6.701], [-4.405, -4.534, 7.97], [-4.405, -0.906, 7.97], [-4.405, -8.161, 7.97], [-6.224, -6.348, 8.013], [-6.224, -2.72, 8.013], [-6.224, -9.975, 8.013], [-2.959, -6.348, 9.078], [-2.959, -2.72, 9.078], [-2.959, -9.975, 9.078], [-1.141, -4.534, 9.159], [-1.141, -0.907, 9.159], [-1.141, -8.162, 9.159], [-5.337, -6.348, 10.471], [-5.337, -2.721, 10.472], [-5.348, -9.975, 10.436], [-3.517, -4.535, 10.509], [-3.527, -0.91, 10.514], [-3.526, -8.157, 10.512], [-0.251, -4.536, 11.599], [-0.285, -0.927, 11.587], [-0.285, -8.137, 11.585], [-2.106, -6.345, 11.7], [-2.101, -2.728, 11.683], [-2.159, -9.974, 11.721], [-4.349, -4.528, 12.879], [-4.404, -0.964, 12.899], [-4.401, -8.11, 12.894], [-6.165, -6.375, 13.301], [-6.179, -2.699, 13.301], [-6.182, -9.971, 12.996], [-3.01, -6.284, 14.204], [-2.97, -2.775, 14.169], [-3.405, -9.978, 14.32], [-1.223, -4.552, 13.939], [-1.401, -0.708, 13.955], [-1.414, -8.35, 13.952], [-5.464, -4.603, 15.792], [-4.0, -12.352, 16.179], [-5.796, -10.001, 15.759], [-4.036, -7.656, 16.186], [-9.145, -4.49, 16.39], [-7.29, -13.004, 16.19], [-8.554, -9.94, 16.607], [-7.326, -6.973, 16.24], [-7.218, -5.23, 18.799], [-5.547, -13.581, 18.733], [-7.094, -10.901, 18.901], [-5.77, -8.132, 18.764], [-4.116, -5.441, 18.805], [-8.92, -13.403, 18.845], [-4.04, -10.675, 18.826], [-8.883, -7.942, 18.896], [-5.636, -4.488, 21.45], [-4.013, -12.649, 21.45], [-5.636, -9.929, 21.45], [-4.013, -7.208, 21.45], [-8.881, -4.488, 21.45], [-7.258, -12.649, 21.45], [-8.881, -9.929, 21.45], [-7.258, -7.208, 21.45], [-7.258, -5.394, 24.02], [-5.636, -13.556, 24.02], [-7.258, -10.836, 24.02], [-5.636, -8.115, 24.02], [-4.013, -5.394, 24.02], [-8.881, -13.556, 24.02], [-4.013, -10.836, 24.02], [-8.881, -8.115, 24.02]]}, "structure_relaxed_by_DFT": {"cell_angstrom": [[-6.49, 0.0, 0.0], [0.0, -10.882, 0.0], [0.0, 0.0, 29.52]], "elements": ["Ti", "Ti", "Ti", "Si", "Si", "Si", "Si", "Si", "Si", "Ti", "Ti", "Ti", "Ti", "Ti", "Ti", "Si", "Si", "Si", "Si", "Si", "Si", "Ti", "Ti", "Ti", "Ti", "Ti", "Ti", "Si", "Si", "Si", "Si", "Si", "Si", "Ti", "Ti", "Ti", "Ti", "Ti", "Ti", "Si", "Si", "Si", "Si", "Si", "Si", "Ti", "Ti", "Ti", "Zr", "Zr", "Zr", "Zr", "Zr", "Zr", "Zr", "Zr", "Zr", "Zr", "Zr", "Zr", "Zr", "Zr", "Zr", "Zr", "Zr", "Zr", "Zr", "Zr", "Zr", "Zr", "Zr", "Zr", "Zr", "Zr", "Zr", "Zr", "Zr", "Zr", "Zr", "Zr"], "positions_angstrom": [[-5.133, -6.347, 5.613], [-5.133, -2.719, 5.613], [-5.133, -9.974, 5.613], [-3.449, -4.533, 5.5], [-3.449, -0.906, 5.5], [-3.449, -8.161, 5.5], [-0.272, -4.533, 6.439], [-0.272, -0.906, 6.439], [-0.272, -8.161, 6.439], [-2.139, -6.347, 6.701], [-2.139, -2.72, 6.701], [-2.139, -9.974, 6.701], [-4.405, -4.534, 7.97], [-4.405, -0.906, 7.97], [-4.405, -8.161, 7.97], [-6.224, -6.348, 8.013], [-6.224, -2.72, 8.013], [-6.224, -9.975, 8.013], [-2.959, -6.348, 9.078], [-2.959, -2.72, 9.078], [-2.959, -9.975, 9.078], [-1.141, -4.534, 9.159], [-1.141, -0.907, 9.159], [-1.141, -8.162, 9.159], [-5.356, -6.334, 10.48], [-5.353, -2.731, 10.479], [-5.371, -9.973, 10.454], [-3.513, -4.534, 10.487], [-3.541, -0.91, 10.527], [-3.545, -8.155, 10.535], [-0.299, -4.532, 11.588], [-0.319, -0.928, 11.585], [-0.33, -8.139, 11.579], [-2.145, -6.334, 11.712], [-2.13, -2.731, 11.689], [-2.206, -9.975, 11.724], [-4.38, -4.527, 12.799], [-4.447, -0.94, 12.898], [-4.458, -8.124, 12.919], [-6.223, -6.375, 13.284], [-6.191, -2.693, 13.335], [-6.25, -9.968, 13.013], [-3.119, -6.246, 14.231], [-3.069, -2.798, 14.173], [-3.381, -9.99, 14.329], [-1.264, -4.538, 13.937], [-1.442, -0.752, 13.948], [-1.487, -8.311, 13.938], [-5.351, -4.702, 15.664], [-3.908, -12.336, 16.221], [-5.771, -10.006, 15.695], [-3.899, -7.736, 16.251], [-9.014, -4.475, 16.433], [-7.192, -12.984, 16.128], [-8.455, -9.995, 16.586], [-7.231, -7.008, 16.128], [-7.091, -5.265, 18.707], [-5.55, -13.567, 18.663], [-7.019, -10.858, 18.848], [-5.734, -8.095, 18.682], [-4.071, -5.367, 18.726], [-8.846, -13.299, 18.801], [-4.049, -10.631, 18.771], [-8.808, -7.878, 18.864], [-5.585, -4.497, 21.404], [-3.962, -12.658, 21.404], [-5.585, -9.938, 21.404], [-3.962, -7.217, 21.404], [-8.83, -4.497, 21.404], [-7.207, -12.658, 21.404], [-8.83, -9.938, 21.404], [-7.207, -7.217, 21.404], [-7.207, -5.404, 23.973], [-5.585, -13.565, 23.973], [-7.207, -10.845, 23.973], [-5.585, -8.124, 23.973], [-3.962, -5.404, 23.973], [-8.83, -13.565, 23.973], [-3.962, -10.845, 23.973], [-8.83, -8.124, 23.973]]}, "notes_on_the_results": {"warnings": ["The ceramic's top, from which the height is taken, is at its highest Si, and 0.22 Å above the bare face's. Of the atoms in its outer 1 Å, 4 of 6 Si have risen by 0.11 to 0.22 Å and 1 of 6 Si has sunk by 0.16 Å. The rest have kept their heights within 0.1 Å.", "By PET-MAD's energies of known phases, these two would react, by 0.26 eV an atom. This is their contact before any new phase has grown."]}, "run_times": ["search of a film's placings with PET-MAD (80 atoms): 87 s on 16 vCPUs (AMD EPYC).", "r²SCAN+rVV10 relaxation of a slab, 5 runs (32 to 80 atoms): 46 to 426 s each on 16 vCPUs (Intel Xeon)."]}